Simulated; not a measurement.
{"formula": "Sc3Pu(BO3)4", "space_group": "C2", "property": "band gap", "method": {"name": "HSE06, without phonons or spin–orbit coupling", "program": "dft", "known_error": "We have no test on such magnets, and in our tests on four magnetic dioxides of actinides HSE06 missed the measured gap by 0.3 eV on average."}, "notes": ["The least direct gap is taken within one spin.", "HSE06's band edges were sought on its k-mesh, at points where the ground state's bands lie at or near their edges, and where its own levels pointed to a narrower gap. So a place that symmetry doesn't fix is usually taken from those bands, and is only rough.", "Spin–orbit coupling, which is left out, splits a partly filled f shell, and may change this gap markedly.", "Coordinates of k are in the reciprocal axes of the conventional cell.", "The remaining notes are on the crystal's structure and ground state.", "A partly filled 5f shell has several states in r²SCAN, and a calculation can end in one that is up to 0.1 eV per atom above the lowest, with another gap and another ranking of the magnetic orders. An order of the 5f electrons can distort a crystal far more here than it really does: in our tests it strained a cubic one by 3.5%.", "r²SCAN puts the filled 5f levels of plutonium too high and the empty ones too low, so the real gap may be much wider than r²SCAN's, as it was by 1.5 to 2 eV in our tests of three dioxides.", "r²SCAN can choose the wrong magnetic order, or give one to a crystal that really has none."], "caution": "The crystal's structure or ground state is in some doubt; see the notes after the results.", "structure": {"cell": {"a": 7.909, "b": 9.655, "c": 6.254, "beta": 113.03}, "sites": [["Sc", "2a", 0, 0, 0], ["Sc", "4c", 0.2212, 0.3278, 0.5346], ["Pu", "2a", 0, 0.5802, 0], ["B", "2b", 0, 0.0492, 0.5], ["B", "2b", 0, 0.601, 0.5], ["B", "4c", 0.2242, 0.2783, 0.0492], ["O", "2b", 0, 0.1918, 0.5], ["O", "2b", 0, 0.4591, 0.5], ["O", "4c", 0.0698, 0.9786, 0.3613], ["O", "4c", 0.0921, 0.6681, 0.3856], ["O", "4c", 0.1709, 0.3629, 0.1872], ["O", "4c", 0.1934, 0.8322, 0.091], ["O", "4c", 0.2123, 0.1357, 0.0486]], "relaxed_in": "r²SCAN", "starting_structure": "a calculated one from the Alexandria database"}, "values": {"band_gap_eV": 3.6, "gap_type": "indirect, but nearly direct", "valence_top_at": "zone-boundary point k = (0, 1, 0)", "conduction_bottom_at": "near k = (0.45, 0, −0.34)", "least_direct_gap_eV": 3.62, "least_direct_gap_at": "zone-boundary point k = (1, 0, −0.5)", "band_gap_with_spin_orbit_eV": null}, "ground_state": {"method": "r²SCAN", "program": "dft", "energy_above_hull_meV_per_atom": 6, "band_gap_eV": 0.96, "band_gap_with_spin_orbit_eV": 0.84, "magnetic_order": "ferromagnetic", "kind_of_order_is_decided_in_this_method": false}, "notes_on_the_results": {"notes": ["Both edges belong to the majority spin.", "HSE06 with spin–orbit coupling isn't set up here for magnets. The change that the coupling makes in r²SCAN would leave a gap of 3.48 eV, but what it does to this partly filled shell there needn't hold in HSE06.", "The remaining notes are on the crystal's structure and ground state.", "The crystal's relaxation began in space group R32 with 20 atoms in the primitive cell, and didn't keep that symmetry.", "The ground state's moments on plutonium are the spins alone, without the orbital moments that spin–orbit coupling brings. The real moments on plutonium, and their order, may be quite different, or they may vanish.", "The magnetic order is undecided, since the lowest states are too close to rank with confidence."]}, "run_times": {"this_property": ["HSE06 single point with band energies, 2 runs (20 atoms, 45 k-points, bands at 6 k-points, spin-polarised): 10 to 14 min each on 16 vCPUs (Intel Xeon).", "PBEsol+U single point, 2 runs (20 atoms, 12 k-points, spin-polarised): 14 to 38 s each on 4 vCPUs (Intel Xeon).", "PBEsol+U search for the lowest filling of the orbitals (20 atoms, 12 k-points, spin-polarised, light settings): 1.8 min on 4 vCPUs (Intel Xeon).", "Together these used 6.7 vCPU-hours."]}}